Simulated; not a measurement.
{"formula": "FeZn", "space_group": "Pmma", "property": "plasma frequency and Fermi velocity", "method": {"name": "r²SCAN", "program": "The DFT code and BoltzTraP2 26.3.1", "known_error": "In our tests on 28 metals, its plasma frequencies missed the measured ones by 13% in the median and were mostly too high, most of all in the magnets Fe and FeSn, at 1.7 and 2.6 times the measured."}, "notes": ["BoltzTraP2 interpolated the bands from 832 irreducible k-points. The sums over the Fermi surface are at 300 K, without spin–orbit coupling. The plasma frequency is Drude's, unscreened. All electrons are taken to have one mean free path λ, which isn't calculated. Correlations that make electrons heavier are left out.", "These are the figures of the magnetic order that is given, and can change much with that order.", "The remaining notes are on the crystal's structure and ground state.", "r²SCAN puts the magnetic metals Cr, Fe and Co too low in energy beside many of their compounds, so one that has been made can seem unstable, most of all where that element is among its competing phases.", "r²SCAN can give a metal moments that are too large, or that the real one lacks, and can choose the wrong order."], "caution": "The crystal's structure or ground state is in some doubt; see the notes after the results.", "structure": {"cell": {"a": 4.207, "b": 2.584, "c": 4.638}, "sites": [["Fe", "2e", 0.25, 0, 0.1457], ["Zn", "2f", 0.25, 0.5, 0.6595]], "relaxed_in": "r²SCAN", "starting_structure": "a calculated one from the Open Quantum Materials Database"}, "values": {"plasma_frequency_eV": 3.8, "rms_fermi_velocity_1e5_m_per_s": 4.19, "resistivity_times_mean_free_path_1e-16_ohm_m2": 15.3, "lowest_plasma_frequency_eV": 3.24, "highest_plasma_frequency_eV": 4.65, "resistivity_times_mean_free_path_along_best_axis_1e-16_ohm_m2": 10.9, "resistivity_times_mean_free_path_along_worst_axis_1e-16_ohm_m2": 20.5}, "ground_state": {"method": "r²SCAN", "program": "dft", "energy_above_hull_meV_per_atom": 18, "magnetic_order": "antiferromagnetic"}, "notes_on_the_results": {"notes": ["The plasma frequency is 4.65 eV along a, 3.36 along b and 3.24 along c, with a root mean square of 3.80. On their own k-mesh, these sums have 0.40 states per eV and atom at the Fermi level.", "The resistivity times λ is 10.9 × 10⁻¹⁶ Ω m² along a, 17.9 along b and 20.5 along c, with a harmonic mean of 15.3.", "The remaining notes are on the crystal's structure and ground state.", "Another structure of this formula, one from the Materials Project in space group P4/mmm, lies 8 meV per atom below the crystal."]}, "run_times": {"this_property": ["r²SCAN single point with band energies, 5 runs (8 atoms, 1,980 k-points, spin-polarised): from 19 s (bands at 140 k-points) to 35 s (bands at 832 k-points) on 16 vCPUs (AMD EPYC), summing to 2.1 min.", "BoltzTraP2, band interpolation and Boltzmann transport, 3 runs (8 atoms, 10 bands): from 6 s (140 irreducible k-points) to 9 s (832 irreducible k-points) on 4 vCPUs (Intel Xeon), summing to 21 s.", "Together these used 35 vCPU-minutes."]}}